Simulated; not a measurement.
{"formula": "YScWO6", "space_group": "P-31c", "property": "orbital make-up of the electronic states", "method": {"name": "r²SCAN, with Löwdin's projections of the states", "program": "our DFT code", "known_error": "In our tests on 61 crystals, our DFT code and VASP agreed within 0.05 eV on a centre and 1 point on a share nine times in ten, but another choice of orbitals often changes a share by 10 to 60% of itself, and typically moves a centre by 0.1 eV, or by 0.3 for an early metal's d and 0.7 for a metal's p."}, "notes": ["Our DFT code projects the states on free atoms' orbitals, made orthogonal by Löwdin's method, and our own script averages over energy, so counts and shares are approximate.", "A shell's centre is the mean energy of the middle 80% of its filled states, over all its element's atoms, and its marks are the means around their 10% and 90% points. Its count includes its share of the bonds, so a formally empty shell has one too.", "What a shell has below the lowest energy that is counted, as in the 2s bands of N, O and F, is left out, so its count can be short.", "Energies are from the valence-band top, and states are counted down to −12 eV. A shell may have gaps between its marks, so its centre is a mean and needn't be a level. Weight in a distant band can pull a mark far out, and the centre too.", "The shares of the highest filled and the lowest empty state are means over any states that are degenerate with them. Those within 0.3 eV can differ, since a flatter band nearby can outweigh that state.", "The rest of the states lies in shells that aren't named, such as most elements' outer s, or in no orbital, as between the atoms. Most metals' empty p shells aren't projected on, so their neighbours' counts and shares take in part of that weight.", "The d shells of Y and Sc are wide enough to take in part of the neighbours' states, so their weight in the filled states can be too high.", "These states are calculated without spin–orbit coupling, which would split W 5d.", "The remaining notes are on the crystal's structure and ground state.", "In a wide-gap oxide of Ti, V, Nb, Ta, Mo or W, the gap in r²SCAN is typically 0 to 15% below the measured edge of absorption, by our tests.", "With spin–orbit coupling a gap in r²SCAN is usually too narrow, so it needn't be nearer the real one than the gap without."], "structure": {"cell": {"a": 5.259, "c": 9.581}, "sites": [["Y", "2b", 0, 0, 0], ["Sc", "2c", "1/3", "2/3", 0.25], ["W", "2d", "2/3", "1/3", 0.25], ["O", "12i", 0.0248, 0.3685, 0.6385]], "relaxed_in": "r²SCAN", "starting_structure": "a calculated one from the Alexandria database"}, "values": {"filled_shells": {"Y 4d": {"electrons_per_atom": 1.0, "centre_eV": -2.61, "lower_mark_eV": -4.4, "upper_mark_eV": -0.7}, "Sc 3d": {"electrons_per_atom": 1.2, "centre_eV": -2.44, "lower_mark_eV": -4.3, "upper_mark_eV": -0.7}, "W 5d": {"electrons_per_atom": 3.0, "centre_eV": -4.05, "lower_mark_eV": -4.5, "upper_mark_eV": -2.8}, "O 2p": {"electrons_per_atom": 4.9, "centre_eV": -1.94, "lower_mark_eV": -4.2, "upper_mark_eV": -0.3}}, "shares_within_0.3_eV_of_the_valence_band_top_percent": {"O 2p": 95, "Y 4d": 2, "Sc 3d": 1, "W 5d": 1, "the rest": 1}, "shares_within_0.3_eV_of_the_conduction_band_bottom_percent": {"W 5d": 60, "O 2p": 22, "Y 4d": 8, "Sc 3d": 5, "the rest": 4}, "shares_of_the_highest_filled_state_percent": {"O 2p": 98, "the rest": 2}, "shares_of_the_lowest_empty_state_percent": {"W 5d": 62, "O 2p": 17, "Y 4d": 12, "Sc 3d": 4, "the rest": 5}}, "ground_state": {"method": "r²SCAN", "program": "our DFT code", "energy_above_hull_meV_per_atom": 33, "magnetic_order": "none"}, "run_times": {"this_property": ["Our DFT code, r²SCAN single point with density of states (18 atoms, 108 k-points, 864-point k-mesh for the density of states): 18 s on 16 vCPUs (AMD EPYC)."]}}